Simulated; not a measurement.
{"formula": "Cu2CrSiS4", "space_group": "I-42m", "property": "magnetic ordering temperature, exchange couplings and magnons", "method": {"name": "r²SCAN fit to collinear orders' energies, with a classical Monte Carlo", "program": "The DFT code and UppASD 6.0.2", "known_error": "On insulators in our tests, it came within a quarter of the measured ordering temperature for 8 of 17, and was mostly too high."}, "notes": ["The couplings are from the energies of collinear orders, with the relaxed crystal held. 12 runs were made, in cells of up to 32 atoms. The k-meshes have 32 to 64 points.", "The Curie–Weiss temperature is much rougher than an ordering temperature, and can have the wrong sign where couplings compete.", "A coupling's neighbours are the number of such pairs that an atom of its first site has, on average.", "With the same couplings, quantum spins S would have mean-field and Curie–Weiss temperatures (S + 1)/S times as large as these classical ones.", "For Cr, Mn, Fe and Ni, r²SCAN's couplings are about 1.2 to 2.2 times too strong (judging by Alaei et al., arXiv:2504.15764). Classical spins order too low, which partly hides that in the temperature.", "The remaining notes are on the crystal's structure and ground state.", "r²SCAN can choose the wrong magnetic order, or give one to a crystal that really has none."], "caution": "Some of these results are doubtful; see the notes after them.", "values": {"neel_temperature_K": 11, "mean_field_temperature_K": 27, "curie_weiss_temperature_K": -55, "model_keeps_the_order": true, "magnon_bandwidth_meV": 5.3, "fastest_magnon_speed_km_per_s": 3.1, "mean_spins_with_what_they_induce_μB": {"Cr": 4.0}, "chief_couplings": [{"pair": "Cr–Cr", "distance_Å": 5.43, "neighbours": 4, "spins": "opposed", "J_meV": -1.74}, {"pair": "Cr–Cr", "distance_Å": 6.26, "neighbours": 8, "spins": "half opposed", "J_meV": -0.9}]}, "structure": {"cell": {"a": 5.429, "c": 9.885}, "sites": [["Cu", "4d", 0, 0.5, 0.25], ["Cr", "2a", 0, 0, 0], ["Si", "2b", 0, 0, 0.5], ["S", "8i", 0.2285, 0.2285, 0.377]], "relaxed_in": "r²SCAN", "starting_structure": "a calculated one from the Alexandria database"}, "ground_state": {"method": "r²SCAN", "program": "dft", "energy_above_hull_meV_per_atom": 63, "magnetic_order": "antiferromagnetic"}, "notes_on_the_results": {"notes": ["They are fitted to E = −Σ J e·e over pairs of unit vectors, so a positive J favours parallel spins. There are 3 couplings, out to 7.7 Å, which take in those of longer bonds. Of the couplings, 1 is too small to tell from none, and taken as none. The fit misses the energies by 0.23 meV per spin, where those energies span 11 meV per spin. So large a misfit could hide weak couplings that matter, so the results are rough.", "All of one atom's couplings add up to: Cr +6.95 meV. In such a sum each counts as positive where it favours this order. In the model, parallel spins lie 11 meV per spin above this order, with the structure held.", "In the model this order is stable against every small turn, so no spiral, canting or other order lies lower.", "In one direction its order has next to no stiffness, since its layers or chains are hardly coupled or since couplings cancel, and a lone layer or chain of such spins never quite orders. So the Monte Carlo's figure is only an estimate: the temperature at which the order spreads across the finite sample that was simulated, or across one of its layers. Whether and where the real crystal orders would depend on its anisotropy and on quantum fluctuations, which are left out. Couplings that oppose this order cancel 34% of those that favour it. The Monte Carlo's figure is sensitive to errors in that share.", "The magnons are from linear spin-wave theory without anisotropy. The long waves' speed in the slowest direction couldn't be settled.", "The remaining notes are on the crystal's structure and ground state.", "Calculated moments can open a gap as narrow as this crystal's in one that is really a metal, as r²SCAN's do in TaSe₂, though a real gap may also be wider."]}, "run_times": {"this_property": ["r²SCAN single point, 4 runs (16 atoms, spin-polarised): from 16 s (64 k-points) to 33 s (60 k-points) on 4 vCPUs (AMD EPYC), summing to 99 s.", "r²SCAN single point, 8 runs (spin-polarised): from 13 s (16 atoms, 64 k-points) to 36 s (32 atoms, 40 k-points) on 16 vCPUs (AMD EPYC), summing to 3.2 min.", "UppASD, classical Heisenberg Monte Carlo temperature scan with the model's ground state and spin waves (2 spins and 12 couplings per cell, supercells of some thousands of spins): 18 s on 16 vCPUs (Intel Xeon).", "Together these used 63 vCPU-minutes."]}}